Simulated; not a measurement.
{"material": "amorphous Si₇₆Al₁₈La₆ oxynitride with 38% N", "family": "silicate glasses and oxynitrides", "design": {"base": "Si", "second": "La", "second_percent": 6, "third": "Al", "third_percent": 18, "fourth": null, "fourth_percent": 0, "nitrogen": 38}, "nominal_atomic_percent": {"Al": 6.98, "La": 2.33, "N": 23.27, "O": 37.97, "Si": 29.46}, "method": "One cell of this glass, which learned potentials quenched from the melt and DFT then relaxed. One cell's values scatter about the glass's. Springs kept the hot anions from pairing. So fast a quench leaves more disorder than a real glass has, and the composition may really crystallise or unmix. VASP then calculated the cells in r²SCAN+rVV10 at one k-point, without spin. A cell counts as relaxed if no force is over 0.15 eV/Å. A learned potential proposes how the ions follow a strain or a field, and directions in which it slides are pinned. That can leave one cell's modulus a fifth too high. The moduli are Voigt's averages, an upper bound. Neighbours are counted within 1.32 times the cation's usual distance to its three nearest anions, and their means are over the cations. The mean bond length averages each kind of bond's median. The formation energy is from the elements' crystals and molecules, whose runs had their own cutoff and k-meshes, with no correction. ε∞ and the Born charges are plain r²SCAN's. The spectrum is VASP's r²SCAN+U, with a U of 3 eV on La's 4f shell, in Dudarev's form. It is of independent electrons on a 2×2×2 mesh, with the empty bands raised by HSE06's shift from r²SCAN+U's levels. Tauc's line is fitted where α is 30,000 to 200,000 per cm, and no gap is given where it ends well below the cells' lowest transitions. The index is at 633 nm, from ε∞ in a finite field, with that spectrum's dispersion.", "check_against_measurements": {"summary": "Against measurements on dense films and bulk glasses of oxides and oxynitrides, this method's mean error, and its root-mean-square error in a change, were: density 1% low and 5% (45 cases); Young's modulus 18% low and 21% (29 cases); index 1% high and 3% (34 cases); dielectric constant κ 3% low and 37% (76 cases); Tauc gap 13% low and 23% (31 cases, and 1 with no value). Over amorphous materials of all sorts, they were 1% high and 2% for 50 bond lengths, and 1% high and 13% for 53 coordination numbers. No formation energy or thermal conductivity was compared. Those cases had no U on La, so the Tauc gap and the index with it haven't been compared with measurements.", "properties": {"density": {"bar": "met", "least_change_taken_as_resolved": "12%"}, "Young's modulus": {"bar": "missed, with an error in a change of 21% (23% among films), against a bar of 11% and 64% for predicting no change", "least_change_taken_as_resolved": "26%"}, "refractive index": {"bar": "missed, with an error in a change of 4.1% among films, against a bar of 3.5% and 19% for predicting no change", "least_change_taken_as_resolved": "7%"}, "dielectric constant κ": {"bar": "missed, with an error in a change of 37% (45% among films), against a bar of 15% and 90% for predicting no change", "least_change_taken_as_resolved": "57%"}, "Tauc gap": {"bar": "missed, with an error in a change of 23%, against a bar of 9% and 39% for predicting no change", "least_change_taken_as_resolved": "26%"}, "mean bond length": {"bar": "missed, with an error in a change of 2.7% among films, against a bar of 2% and 22% for predicting no change", "least_change_taken_as_resolved": "4%"}, "mean coordination number": {"bar": "missed, with an error in a change of 13% (15% among films), against a bar of 10% and 69% for predicting no change", "least_change_taken_as_resolved": "17%"}}}, "atoms_in_the_cell": {"Al": 7, "La": 3, "N": 24, "O": 39, "Si": 30}, "density_g_per_cm3": 2.991, "youngs_modulus_gpa": 129.993, "mean_coordination": 4.225, "mean_bond_length_angstrom": 1.822, "formation_energy_ev_per_atom": -2.264, "static_dielectric_constant": 7.062, "refractive_index": 1.745, "tauc_gap_ev": 5.136, "bulk_modulus_gpa": 97.658, "shear_modulus_gpa": 50.852, "electronic_dielectric_constant": 2.981, "hse06_gap_between_levels_at_gamma_ev": 4.238, "failures": [], "structure_from_the_learned_potential": {"cubic_cell_side_angstrom": 11.025, "positions_angstrom": {"Al": [[6.228, 9.294, 2.33], [6.869, 4.297, 8.411], [6.707, 1.58, 4.724], [8.829, 10.815, 3.252], [1.735, 8.311, 0.086], [6.904, 2.948, 0.081], [3.674, 5.359, 2.704]], "La": [[9.556, 10.728, 6.349], [0.052, 5.506, 2.743], [9.324, 4.088, 5.617]], "N": [[9.306, 6.618, 4.025], [1.322, 1.494, 8.522], [9.736, 7.09, 8.974], [2.639, 6.218, 5.854], [10.56, 2.616, 7.1], [5.666, 9.935, 0.677], [3.924, 3.047, 10.146], [5.073, 7.184, 7.288], [7.575, 5.661, 7.266], [5.721, 1.784, 1.04], [4.67, 9.233, 3.308], [4.214, 1.483, 7.921], [6.785, 2.599, 9.214], [4.829, 3.878, 3.113], [9.123, 0.714, 8.404], [3.271, 2.033, 1.683], [5.235, 1.064, 3.716], [1.114, 1.988, 3.376], [3.546, 0.292, 10.376], [3.203, 8.821, 0.887], [8.572, 3.732, 0.578], [2.668, 7.056, 3.183], [0.252, 3.126, 1.35], [4.642, 6.607, 1.746]], "O": [[9.442, 6.202, 0.629], [6.939, 7.354, 5.219], [7.841, 5.338, 9.653], [5.594, 5.184, 5.391], [0.319, 0.144, 5.191], [5.058, 6.514, 10.002], [0.238, 6.136, 7.124], [10.791, 4.717, 10.139], [9.801, 3.47, 3.494], [1.305, 9.339, 9.858], [0.728, 6.945, 0.106], [0.534, 4.78, 5.009], [6.505, 0.003, 8.216], [8.142, 0.573, 4.667], [10.242, 2.221, 10.088], [9.784, 0.927, 2.398], [7.121, 6.748, 0.616], [5.195, 4.231, 8.003], [7.059, 7.839, 8.884], [2.698, 10.362, 7.9], [7.188, 3.254, 4.414], [7.03, 5.541, 3.251], [2.215, 4.439, 2.364], [7.407, 10.727, 2.191], [4.98, 10.609, 5.884], [2.798, 10.993, 4.265], [9.535, 9.395, 4.057], [6.387, 1.766, 6.409], [2.62, 7.725, 8.174], [9.549, 8.05, 6.322], [6.219, 4.595, 0.432], [7.403, 8.17, 2.804], [7.622, 0.664, 10.675], [0.599, 7.809, 4.648], [1.86, 4.06, 7.305], [2.085, 1.958, 5.862], [4.623, 8.998, 9.438], [3.071, 8.546, 5.66], [0.42, 8.885, 7.534]], "Si": [[6.267, 6.355, 6.305], [1.586, 0.966, 4.67], [10.572, 2.262, 2.728], [1.806, 9.132, 8.359], [8.097, 6.626, 8.632], [2.204, 7.486, 4.731], [1.267, 2.541, 7.132], [4.388, 10.664, 4.299], [4.756, 2.23, 2.569], [7.581, 0.981, 9.028], [5.415, 7.688, 8.925], [3.987, 1.782, 0.15], [1.846, 2.851, 2.097], [7.651, 6.953, 3.78], [4.226, 9.786, 10.854], [6.607, 0.276, 0.849], [3.806, 8.051, 2.331], [6.133, 4.425, 4.034], [10.468, 6.283, 10.382], [2.888, 0.732, 8.768], [5.61, 6.158, 0.472], [3.459, 7.388, 6.804], [5.45, 0.632, 7.071], [9.998, 7.984, 4.682], [1.373, 5.23, 6.315], [10.206, 3.459, 0.042], [7.98, 5.348, 0.375], [10.557, 7.517, 7.511], [10.514, 1.713, 8.59], [4.819, 2.863, 8.78]]}}, "structure_relaxed_by_dft": {"cubic_cell_side_angstrom": 11.016, "positions_angstrom": {"Al": [[6.23, 9.3, 2.335], [6.867, 4.302, 8.398], [6.703, 1.585, 4.734], [8.823, 10.813, 3.266], [1.738, 8.293, 0.089], [6.896, 2.941, 0.082], [3.666, 5.356, 2.703]], "La": [[9.534, 10.7, 6.366], [0.066, 5.504, 2.73], [9.328, 4.092, 5.612]], "N": [[9.297, 6.601, 4.021], [1.317, 1.489, 8.514], [9.734, 7.08, 8.972], [2.643, 6.214, 5.851], [10.548, 2.627, 7.108], [5.668, 9.93, 0.68], [3.931, 3.053, 10.143], [5.075, 7.202, 7.276], [7.558, 5.676, 7.252], [5.713, 1.781, 1.042], [4.672, 9.218, 3.31], [4.202, 1.488, 7.909], [6.773, 2.603, 9.201], [4.817, 3.873, 3.115], [9.109, 0.72, 8.392], [3.269, 2.024, 1.679], [5.23, 1.065, 3.724], [1.115, 1.977, 3.365], [3.549, 0.298, 10.362], [3.204, 8.818, 0.885], [8.559, 3.715, 0.569], [2.659, 7.044, 3.181], [0.25, 3.131, 1.355], [4.637, 6.597, 1.745]], "O": [[9.44, 6.173, 0.635], [6.924, 7.365, 5.192], [7.844, 5.329, 9.637], [5.58, 5.195, 5.38], [0.294, 0.149, 5.181], [5.062, 6.518, 9.99], [0.25, 6.124, 7.121], [10.77, 4.696, 10.113], [9.785, 3.469, 3.492], [1.302, 9.329, 9.854], [0.734, 6.925, 0.113], [0.543, 4.763, 5.009], [6.495, 0.004, 8.214], [8.144, 0.587, 4.678], [10.25, 2.189, 10.101], [9.777, 0.924, 2.399], [7.121, 6.742, 0.608], [5.192, 4.238, 7.99], [7.068, 7.852, 8.874], [2.694, 10.352, 7.888], [7.176, 3.258, 4.422], [7.014, 5.535, 3.237], [2.219, 4.433, 2.354], [7.403, 10.736, 2.2], [4.992, 10.594, 5.881], [2.796, 10.985, 4.259], [9.522, 9.385, 4.057], [6.377, 1.771, 6.416], [2.617, 7.715, 8.173], [9.533, 8.025, 6.321], [6.221, 4.591, 0.43], [7.405, 8.166, 2.781], [7.62, 0.673, 10.667], [0.594, 7.805, 4.648], [1.876, 4.05, 7.311], [2.075, 1.954, 5.854], [4.622, 9.001, 9.429], [3.066, 8.55, 5.654], [0.421, 8.876, 7.518]], "Si": [[6.256, 6.369, 6.289], [1.575, 0.959, 4.663], [10.563, 2.262, 2.73], [1.804, 9.122, 8.353], [8.094, 6.627, 8.62], [2.201, 7.48, 4.729], [1.265, 2.54, 7.127], [4.386, 10.645, 4.297], [4.747, 2.227, 2.576], [7.571, 0.989, 9.019], [5.418, 7.694, 8.915], [3.992, 1.782, 0.149], [1.847, 2.845, 2.092], [7.644, 6.945, 3.758], [4.226, 9.782, 10.85], [6.606, 0.275, 0.849], [3.801, 8.039, 2.327], [6.118, 4.424, 4.032], [10.466, 6.265, 10.376], [2.881, 0.73, 8.759], [5.604, 6.155, 0.471], [3.456, 7.388, 6.798], [5.438, 0.632, 7.071], [9.985, 7.971, 4.682], [1.389, 5.217, 6.315], [10.192, 3.445, 0.044], [7.967, 5.333, 0.37], [10.553, 7.503, 7.51], [10.508, 1.709, 8.59], [4.806, 2.872, 8.764]]}}, "run_times": ["melt and quench on the learned potential PET-MAD-S 1.6 (with VASP's single points, to correct its pressure), 6 runs (98 to 103 atoms): 5,660 to 6,297 s each on 4 vCPUs (AMD EPYC).", "r²SCAN+rVV10 relaxation in VASP, 6 runs (98 to 103 atoms): 195 to 604 s each on 16 vCPUs (AMD EPYC, Intel Xeon).", "r²SCAN response to a field in VASP, 4 runs (98 to 103 atoms): 730 to 8,375 s each on 16 vCPUs (AMD EPYC, Intel Xeon).", "r²SCAN+rVV10 force constants in VASP, 4 runs (98 to 103 atoms): 400 to 810 s each on 16 vCPUs (AMD EPYC, Intel Xeon).", "r²SCAN+rVV10 elastic constants in VASP, 6 runs (98 to 103 atoms): 556 to 825 s each on 16 vCPUs (AMD EPYC, Intel Xeon).", "HSE06 levels in VASP, 4 runs (98 to 103 atoms): 77 to 194 s each on 16 vCPUs (AMD EPYC, Intel Xeon).", "r²SCAN+U levels in VASP, 4 runs (98 to 103 atoms): 104 to 137 s each on 4 vCPUs (AMD EPYC).", "r²SCAN+U optical spectrum in VASP, 4 runs (98 to 103 atoms): 373 to 550 s each on 16 vCPUs (AMD EPYC)."]}